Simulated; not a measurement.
{"formula": "CaYbGe2N4", "space_group": "I-4", "property": "spin–orbit splittings at the band edges", "method": {"name": "r²SCAN with spin–orbit coupling", "program": "dft", "known_error": "In our tests on 11 semiconductors with no atom heavier than tellurium, r²SCAN's split-off energies were typically 5% under the measured ones (in Carrier and Wei, arXiv:cond-mat/0403409), while its gaps are usually too narrow, and its spin splittings have had only one test against measurement (Sakano et al., arXiv:1205.3005)."}, "notes": ["The bands, and so the gap, were made self-consistent with spin–orbit coupling, with no atom moved.", "The remaining notes are on the crystal's structure and ground state.", "r²SCAN binds trivalent Yb too weakly, by about 0.6 eV for each Yb atom beyond its usual error, and divalent YbCl₂ by 0.4, in our tests against measurement.", "r²SCAN puts ytterbium's filled 4f states too high, so the real gap may be much wider than r²SCAN's.", "With spin–orbit coupling a gap in r²SCAN is usually too narrow, so it needn't be nearer the real one than the gap without."], "values": {"r²SCAN_gap_without_the_coupling_eV": 0.28, "r²SCAN_gap_with_the_coupling_eV": 0.0}, "structure": {"cell": {"a": 5.414, "c": 7.187}, "sites": [["Ca", "2a", 0, 0, 0], ["Yb", "2c", 0, 0.5, 0.25], ["Ge", "2b", 0, 0, 0.5], ["Ge", "2d", 0, 0.5, 0.75], ["N", "8g", 0.1713, 0.2499, 0.6248]], "relaxed_in": "r²SCAN", "starting_structure": "a calculated one from the Open Quantum Materials Database"}, "ground_state": {"method": "r²SCAN", "program": "dft", "energy_above_hull_meV_per_atom": 54, "magnetic_order": "none"}, "notes_on_the_results": {"notes": ["With the coupling any gap is under 0.05 eV in this functional, so there are no band edges to tell of.", "The remaining notes are on the crystal's structure and ground state.", "Spin–orbit coupling takes the ground state's density of states at the Fermi level from 0.00 to 0.93 per eV per atom."]}, "run_times": {"this_property": ["r²SCAN+SOC single point with band energies (8 atoms, 5×5×5 k-mesh, with a search for the band edges over many further k-points): 20 s on 16 vCPUs (Intel Xeon)."]}}